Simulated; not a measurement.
{"formula": "LiTlHg2I6", "space_group": "R-3", "property": "relaxed structure and formation energy", "method": {"name": "r²SCAN+rVV10", "program": "our DFT code"}, "notes": ["A learned potential took the relaxation's first steps, and DFT finished it. No distortion of lower symmetry was looked for, except any that an order of spins or orbitals brings, so the crystal may be unstable against one.", "The values with spin–orbit coupling rest on a further run, with no atom moved. All the others leave it out. In our tests on six compounds, our DFT code and VASP differed by 0.01 eV per atom on average in the coupling's effect on the formation energy.", "The hull is built from a list of measured and predicted phases of these elements, in the same method. Most of those were relaxed by a learned potential and then loosely by DFT, which in a few left the potential's cell as it was.", "Without spin–orbit coupling, which lowers free atoms of Tl, Pb, Bi and Po, the cohesive energy is too high.", "The formation energy is relative to bcc Li, hcp Tl, solid Hg and solid I₂.", "Our list of phases has no other structure of this formula, so none was compared.", "Without spin–orbit coupling, the gap in r²SCAN+rVV10 of a halide of Tl or Pb is typically about 10% too narrow."], "structure": {"cell": {"a": 7.911, "c": 21.952}, "sites": [["Li", "3a", 0, 0, 0], ["Tl", "3b", 0, 0, 0.5], ["Hg", "6c", 0, 0, 0.2571], ["I", "18f", 0.0073, 0.3044, 0.9208]], "relaxed_in": "r²SCAN+rVV10", "before_relaxation": {"source": "a calculated one from the Alexandria database", "space_group": "R-3", "cell": {"a": 7.965, "c": 23.74}, "sites": [["Li", "3a", 0, 0, 0], ["Tl", "3b", 0, 0, 0.5], ["Hg", "6c", 0, 0, 0.2601], ["I", "18f", 0.0043, 0.3033, 0.9231]]}}, "values": {"formation_energy_eV_per_atom": -0.571, "energy_above_hull_meV_per_atom": 52, "cohesive_energy_eV_per_atom": 1.99, "band_gap_eV": 2.23, "gap_is_direct": false, "least_direct_gap_eV": 2.36, "density_g_per_cm3": 5.75, "volume_Å3_per_atom": 39.66, "magnetic_order": "none", "formation_energy_with_spin_orbit_eV_per_atom": -0.551, "band_gap_with_spin_orbit_eV": 2.14, "least_direct_gap_with_spin_orbit_eV": 2.28, "dimensions_of_bonding": 3, "is_polar": false, "nearest_neighbours_Å": {"Hg–I": 2.73, "Li–I": 2.95, "Tl–I": 3.41}, "neighbours": {"Li": "6 I at 2.95 Å [LiI₆ octahedron]", "Tl": "6 I at 3.41 Å [TlI₆ octahedron]", "Hg": "3 I at 2.73 Å [HgI₃ trigonal plane]", "I": "1 Hg at 2.73 Å, 1 Li at 2.95 Å and 1 Tl at 3.41 Å"}, "lowest_mixture_of_other_formulas": [{"formula": "HgI2", "space_group": "Cmc2_1", "share_of_atoms": 0.525, "formation_energy_eV_per_atom": -0.332, "structure_is_from": "the Materials Project"}, {"formula": "Tl4HgI6", "space_group": "P4/mnc", "share_of_atoms": 0.275, "formation_energy_eV_per_atom": -0.641, "structure_is_from": "the Materials Project"}, {"formula": "LiI", "space_group": "Fm-3m", "share_of_atoms": 0.2, "formation_energy_eV_per_atom": -1.365, "structure_is_from": "the Materials Project"}], "energy_above_that_mixture_meV_per_atom": 52}, "notes_on_the_results": {"notes": ["Through its 6 I, Li shares corners with 6 Tl and 6 Hg. Through its 6 I, Tl shares corners with 6 Li and 6 Hg. Through its 3 I, Hg shares corners with 3 Li and 3 Tl.", "No moments survive from a start with parallel spins.", "The band gap is indirect, from the zone-boundary point k = (0, 0.5, 1) to the zone-boundary point k = (0, 0, 1.5). The least direct gap lies at the zone-boundary point k = (0, 0.5, 1). Here k is in the reciprocal axes of the conventional cell."], "on_the_method": {"known_error": "On compounds with a large volume per atom in our tests, it missed measured formation enthalpies by 0.06 eV per atom and volumes by 1.7% on average. Its competing phases and elements may have used any of our builds. Put on one zero, their energies agreed within 0.13 meV per atom in nine of ten, but about one magnetic run in fifty ended in another state."}}, "run_times": {"relaxation_and_ground_state": ["The learned potential PET-MAD, first guess at the structure, which DFT may not use (10 atoms): 10 s on 4 vCPUs (AMD EPYC).", "Our DFT code, r²SCAN+rVV10 single point, 2 runs (10 atoms): 12 s (25 k-points, spin-polarised) and 14 s (16 k-points) on 4 vCPUs (Intel Xeon).", "Our DFT code, r²SCAN+rVV10 relaxation (10 atoms, 25 k-points, 7 steps): 49 s on 4 vCPUs (Intel Xeon).", "Our DFT code, r²SCAN+rVV10 relaxation (10 atoms, 100 k-points, 2 steps): 12 s on 16 vCPUs (Intel Xeon).", "Our DFT code, r²SCAN+rVV10 single point with band energies, 2 runs (10 atoms, 3×3×3 k-mesh): 11 s (bands at 57 k-points) and 13 s (bands at 53 k-points) on 16 vCPUs (Intel Xeon).", "Our DFT code, r²SCAN+rVV10 single point with band energies (10 atoms, 3×3×3 k-mesh, bands at 21 k-points): 24 s on 4 vCPUs (Intel Xeon).", "Our DFT code, r²SCAN+rVV10+SOC single point with band energies (10 atoms, 16 k-points, bands at 11 k-points): 7 s on 16 vCPUs (AMD EPYC).", "Together these used 19 vCPU-minutes."]}}